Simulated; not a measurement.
{"formula": "GeSi3", "space_group": "P-4m2", "property": "a dopant's or impurity's charge states, levels and formation energy", "of": {"defect": "Gd on Si's site", "site": ["Si", "2g", 0, 0.5, 0.2549]}, "series": ["Guests on Si's site in GeSi3 (P-4m2)", "Gd on Si's site in different crystals"], "results": {"r²SCAN": {"method": {"name": "r²SCAN supercell at one k-point, searched from several starting structures in PBEsol, corrected for its size, and set against HSE06's band edges, with the energies of the states that are stable or nearly so from a larger supercell of 96 atoms at four k-points, with the 4f electrons of Gd held in the core, as many as Gd³⁺ has", "program": "VASP 6.6.1 for the supercells and the alignment of the band edges, and our DFT code for the host's permittivities, gap in HSE06 and competing phases, with our own scripts for the search, the relaxations and the size correction", "known_error": "As it's run here, 23 levels of single acceptors were 0.20 eV from measured ones on average, or 48% of their mean depth, and mostly too deep. It gave no value for 1 more, which may be the harder ones. For impurities of all sorts it missed our pass mark in Ge, since it lacked over a fifth of the levels and it often mistook the change from one guest to another: 29 levels were 24% of the gap off on average, and mostly too high. The tests of the method as it's run here weren't blind: the calculation, and our rules for which values count, were refined after results on those cases had been seen, though nothing was fitted to them. With earlier builds and no larger supercell, a blind test missed our pass mark on 15 acceptors, whose depths were 0.20 eV from measured ones on average (75% of the mean depth), and mostly too large. Any level at which the 4f shell of Gd gains or loses an electron is missing, and so is any charge that needs one. Formation energies were checked only for 8 interstitial 3d metals in Si, and were 0.43 eV (16%) from measured ones on average, and mostly too low.", "formation_energies": "They are VASP's, all shifted by under 0.01 eV, which is our DFT code's difference from it on single points at a charge of 0, each with its own elements. That is because VASP's PAW files here are lighter."}, "values": {"host_band_gap_in_HSE06_eV": 0.92, "stable_charges": [1, 0, -1], "transition_levels": [{"charges": "+1/0", "above_valence_band_eV": 0.29, "below_conduction_band_eV": 0.64}, {"charges": "0/-1", "above_valence_band_eV": 0.55, "below_conduction_band_eV": 0.37}], "formation_energy_with_fermi_level_at_valence_band_top_eV": {"+2": 2.35, "+1": 1.81, "0": 2.1, "-1": 2.65}, "formation_energy_with_fermi_level_in_mid_gap_eV": 2.1, "growth_for_these_energies": {"chemical_potentials_from_elements_at_0_K_eV": {"Gd": 0.0, "Si": 0.0}}, "unpaired_electrons_outside_4f_shells": {"+1": 0, "0": 1, "-1": 0}}, "bader_charges": {"method": "Bader's partition of r²SCAN's density in our DFT code, on VASP's structures and spins, in units of e. They are usually much smaller than formal charges.", "doubt": "For this defect, or for many in silicon, our DFT code warned of the partition, or left some electrons in basins without a nucleus. So all these charges may be far off.", "by_the_cell's_charge": {"+1": {"guest": 1.46, "atom_that_it_replaces": 0.18, "nearest_neighbours": [{"element": "Ge", "count": 2, "mean_charge": -0.81, "in_the_perfect_crystal": -0.38}, {"element": "Si", "count": 2, "mean_charge": -0.03, "in_the_perfect_crystal": 0.05}]}, "0": {"guest": 1.51, "atom_that_it_replaces": 0.18, "nearest_neighbours": [{"element": "Ge", "count": 2, "mean_charge": -0.65, "in_the_perfect_crystal": -0.38}, {"element": "Si", "count": 4}]}, "−1": {"guest": 1.55, "atom_that_it_replaces": 0.18, "nearest_neighbours": [{"element": "Ge", "count": 2, "mean_charge": -0.43, "in_the_perfect_crystal": -0.38}, {"element": "Si", "count": 4, "mean_charge": -0.15}]}}}, "second_code": {"method": "Our DFT code repeated the stable states in r²SCAN as single points on VASP's structures and spins, with its own PAW files and its own energies of the elements. It then searched each for a lower electronic state, with the spin free and the atoms held. The structures, the band edges, any change in a larger supercell and any hydrogen-like estimate are taken from the first calculation, so those aren't checked.", "levels_above_valence_band": {"(+1/0)": {"VASP_eV": 0.29, "dft_eV": 0.29, "difference_as_percent_of_the_gap": 0.3}, "(0/−1)": {"VASP_eV": 0.55, "dft_eV": 0.56, "difference_as_percent_of_the_gap": 1.0}}, "formation_energy_from_the_elements_in_mid_gap": {"VASP_eV": 2.1, "dft_eV": 2.1, "difference_as_percent": 0.1}, "search_by_charge": {"+1": "It found no state more than 0.05 eV lower.", "0": "It found no state more than 0.05 eV lower.", "−1": "It found no state more than 0.05 eV lower."}}, "g0w0": {"method": "Our DFT code ran G₀W₀ from r²SCAN, without spin–orbit coupling, on the host's own cell, with a k-mesh of 4×4×3, and on the defect's closed shells, with the supercell's 48 sites and one k-point. A closed shell's quasiparticle gives the level with the atoms held, and our own code corrects that for the cell's size, taking its charge as a point. VASP's energy of the relaxation that follows is added where an electron leaves, and subtracted where one arrives. A level that takes several electrons at once is the mean of its steps. These levels weren't converged in the cell's size or checked against measurements, and a d or f level can depend strongly on the functional from which G₀W₀ starts.", "host's_gap_eV": 1.05, "levels": {"(+1/0)": {"r²SCAN's_level_as_percent_of_HSE06's_gap": 31, "G₀W₀'s_level_above_its_valence_band_eV": 0.27, "as_percent_of_its_gap": 25, "steps": [{"from_charge": 1, "to_charge": 0, "G₀W₀'s_level_with_the_atoms_held_eV": 0.7, "change_in_a_larger_supercell_eV": -0.32}]}, "(0/−1)": {"r²SCAN's_level_as_percent_of_HSE06's_gap": 60, "G₀W₀'s_level_above_its_valence_band_eV": 0.57, "as_percent_of_its_gap": 55, "steps": [{"from_charge": -1, "to_charge": 0, "G₀W₀'s_level_with_the_atoms_held_eV": 0.36, "change_in_a_larger_supercell_eV": 0.1}]}}}}, "HSE06": {"method": {"name": "HSE06 supercell at one k-point, with the atoms relaxed from where r²SCAN left them after a search in PBEsol, and corrected for its size, with r²SCAN's changes of energy in a larger supercell of 96 atoms at four k-points, with the 4f electrons of Gd held in the core, as many as Gd³⁺ has", "program": "Our DFT code, after the semilocal runs in VASP 6.6.1, with our own scripts for the search, the relaxations and the size correction", "known_error": "As it's run here, 22 levels of single acceptors were 0.12 eV from measured ones on average, or 29% of their mean depth. It gave no value for 2 more, which may be the harder ones. For impurities of all sorts it missed our pass mark in Ge, since it lacked over a fifth of the levels and it often mistook the change from one guest to another: 30 levels were 24% of the gap off on average, and mostly too high. The tests of the method as it's run here weren't blind: the calculation, and our rules for which values count, were refined after results on those cases had been seen, though nothing was fitted to them. Any level at which the 4f shell of Gd gains or loses an electron is missing, and so is any charge that needs one."}, "values": {"host_band_gap_eV": 0.91, "stable_charges": [1, 0, -1], "transition_levels": [{"charges": "+1/0", "above_valence_band_eV": 0.21, "below_conduction_band_eV": 0.7}, {"charges": "0/-1", "above_valence_band_eV": 0.44, "below_conduction_band_eV": 0.47}], "capture_of_a_carrier": {"check_of_the_relaxation_energy": {"method": "r²SCAN in VASP, on its own structures, corrected for each cell's size", "in_the_first_supercell_at_one_k_point_eV": 0.35, "in_96_atoms_with_four_k_points_eV": 0.19, "note": "If the defect's level is nearly degenerate, those four can hide a real Jahn–Teller distortion, and that cell's value may itself be too low."}, "doubt": "In r²SCAN a larger supercell with four k-points makes the relaxation energy 46% lower. If the defect's level is nearly degenerate, those four can hide a real Jahn–Teller distortion, and that cell's value may itself be too low. Neither cell's value is known to be right. This capture's own is the first cell's, so it and the distance, Huang–Rhys factor, barrier and emission that go with it can't be trusted. The zero-phonon line doesn't depend on it.", "charge_before": 0, "captures": "electron", "zero_phonon_line_eV": 0.47, "relaxation_energy_eV": 0.39, "mean_phonon_energy_meV": null, "huang_rhys_factor": null, "classical_barrier_to_nonradiative_capture_eV": null, "emission_peak_if_radiative_eV": null, "emission_width_at_300_K_eV": null}}}, "DD-RSH-CAM": {"method": {"name": "DD-RSH-CAM supercell at one k-point, with the atoms relaxed from where r²SCAN left them after a search in PBEsol, and corrected for its size, with r²SCAN's changes of energy in a larger supercell of 96 atoms at four k-points, with the 4f electrons of Gd held in the core, as many as Gd³⁺ has", "program": "Our DFT code, after the semilocal runs in VASP 6.6.1, with our own scripts for the search, the relaxations and the size correction", "known_error": "As it's run here, 20 levels of single acceptors were 0.53 eV from measured ones on average, or 122% of their mean depth, and mostly too deep. We count that as a miss. It gave no value for 4 more, which may be the harder ones. For impurities of all sorts it missed our pass mark in Ge, since it lacked over a fifth of the levels and it often mistook the change from one guest to another: 30 levels were 23% of the gap off on average, and mostly too high. The tests of the method as it's run here weren't blind: the calculation, and our rules for which values count, were refined after results on those cases had been seen, though nothing was fitted to them. Any level at which the 4f shell of Gd gains or loses an electron is missing, and so is any charge that needs one."}, "values": {"host_band_gap_eV": 0.86, "stable_charges": [1, 0, -1], "transition_levels": [{"charges": "+1/0", "above_valence_band_eV": 0.21, "below_conduction_band_eV": 0.66}, {"charges": "0/-1", "above_valence_band_eV": 0.4, "below_conduction_band_eV": 0.46}], "capture_of_a_carrier": {"check_of_the_relaxation_energy": {"method": "r²SCAN in VASP, on its own structures, corrected for each cell's size", "in_the_first_supercell_at_one_k_point_eV": 0.35, "in_96_atoms_with_four_k_points_eV": 0.19, "note": "If the defect's level is nearly degenerate, those four can hide a real Jahn–Teller distortion, and that cell's value may itself be too low."}, "doubt": "In r²SCAN a larger supercell with four k-points makes the relaxation energy 46% lower. If the defect's level is nearly degenerate, those four can hide a real Jahn–Teller distortion, and that cell's value may itself be too low. Neither cell's value is known to be right. This capture's own is the first cell's, so it and the distance, Huang–Rhys factor, barrier and emission that go with it can't be trusted. The zero-phonon line doesn't depend on it.", "charge_before": 0, "captures": "electron", "zero_phonon_line_eV": 0.46, "relaxation_energy_eV": 0.41, "mean_phonon_energy_meV": null, "huang_rhys_factor": null, "classical_barrier_to_nonradiative_capture_eV": null, "emission_peak_if_radiative_eV": null, "emission_width_at_300_K_eV": null}}}}, "formation_energy_from_the_elements_in_mid_gap": {"about": "The guest comes from its element at 0 K, and any atom that it replaces returns to its own, so no compound limits their chemical potentials. The Fermi level is in the middle of HSE06's gap, and each method has its own lowest charge there. The elements have r²SCAN's structures and magnetic orders in each method, but for weak moments and moves worth under 0.05 eV, and any change that r²SCAN found in a larger supercell is added in each. Unless it's noted otherwise, the r²SCAN and rev-vdW-DF2 values are VASP's, shifted by our DFT code's difference from it on single points in r²SCAN. The HSE06 value comes from the same code and supercells as its levels, with no dispersion forces. The rev-vdW-DF2 value comes from single points in VASP on r²SCAN's structures and spins, at each charge within 0.5 eV of the lowest in r²SCAN. HSE06's and rev-vdW-DF2's formation energies haven't been checked against measurements. The charge in mid-gap is 0 in r²SCAN, −1 in HSE06, −1 in rev-vdW-DF2. The 4f electrons of Gd are held in the core, in the metal too, which may move all these values alike by some tenths of an eV.", "r²SCAN": {"program": "VASP, shifted towards our DFT code", "charge": 0, "energy_eV": 2.1}, "HSE06": {"program": "our DFT code", "charge": -1, "energy_eV": 2.21, "by_charge_with_fermi_level_at_valence_band_top_eV": {"+1": 2.02, "0": 2.23, "−1": 2.67}}, "rev-vdW-DF2": {"program": "VASP, shifted towards our DFT code", "charge": -1, "energy_eV": 1.98}, "agreement": {"on_the_sign": "they agree", "spread_eV": 0.23, "spread_as_percent_of_the_mean_size": 11}}, "explaining_quantities": {"about": "These are for the first supercell, and the charges that came out stable, except those whose energy is only an estimate. Each functional relaxes from the last one's structure, and stops once it's predicted to gain under 8 meV more (16 in r²SCAN, after its first step), so distances may be a few hundredths of an Å off its own minimum, or still the last one's. One k-point can split bonds that should be equal, by as much as 6% for a soft centre in a narrow gap, and so a splitting of that size doesn't show a real distortion. A guest's move off its site may be false too. Orbitals are Kohn–Sham ones at the supercell's one k-point, which misses the band edges, and count from that functional's own valence-band top with no correction for the cell's charge, so they aren't transition levels. The nearest atoms needn't all be bonded.", "host_band_edges_on_r²SCAN's_structure_with_the_mean_potentials_aligned": {"r²SCAN": {"valence_band_top_eV": 0.0, "conduction_band_bottom_eV": 0.57}, "HSE06": {"valence_band_top_eV": -0.23, "conduction_band_bottom_eV": 0.69}}, "host_static_permittivity_in_r²SCAN_principal_values": [12.4, 12.4, 12.4], "r²SCAN": {"moments_and_shares": "within VASP's atomic spheres", "nearest_atoms_of_the_replaced_atom_Å": {"Si": [2.36, 2.36], "Ge": [2.39, 2.39]}, "by_charge": {"+1": {"nearest_atoms_Å": {"Ge": [2.69, 2.71], "Si": [2.91, 2.93, 3.32, 3.34]}, "guest_off_its_site_Å": 0.97, "largest_move_of_a_host_atom_Å": 0.76, "the_cell's_moment_μB": 0, "highest_filled_orbital": {"eV": -0.41, "percent_on_the_guest": 24}, "lowest_empty_orbital": {"eV": 0.61, "percent_on_the_guest": 19}}, "0": {"nearest_atoms_Å": {"Ge": [2.72, 2.85], "Si": [2.82, 2.88, 3.25, 3.26]}, "guest_off_its_site_Å": 0.87, "largest_move_of_a_host_atom_Å": 1.15, "the_cell's_moment_μB": 1, "moment_on_the_guest_μB": 0.07, "highest_filled_orbital": {"eV": 0.09, "percent_on_the_guest": 20}, "lowest_empty_orbital": {"eV": 0.48, "percent_on_the_guest": 18}}, "-1": {"nearest_atoms_Å": {"Si": [2.79, 2.8, 3.07, 3.39, 3.45], "Ge": [2.87, 2.94]}, "guest_off_its_site_Å": 0.97, "largest_move_of_a_host_atom_Å": 1.44, "the_cell's_moment_μB": 0, "highest_filled_orbital": {"eV": -0.01, "percent_on_the_guest": 12}, "lowest_empty_orbital": {"eV": 0.97, "percent_on_the_guest": 32}}}}, "HSE06": {"moments_and_shares": "Hirshfeld's and Voronoi's, in our DFT code", "nearest_atoms_of_the_replaced_atom_Å": {"Si": [2.36, 2.36], "Ge": [2.39, 2.39]}, "by_charge": {"+1": {"nearest_atoms_Å": {"Ge": [2.71, 2.71], "Si": [2.89, 2.89, 3.33, 3.35]}, "guest_off_its_site_Å": 0.96, "largest_move_of_a_host_atom_Å": 0.77, "the_cell's_moment_μB": 0, "highest_filled_orbital": {"eV": -0.44, "percent_on_the_guest": 12}, "lowest_empty_orbital": {"eV": 0.94, "percent_on_the_guest": 7}}, "0": {"nearest_atoms_Å": {"Ge": [2.71, 2.85], "Si": [2.83, 2.9, 3.27, 3.27]}, "guest_off_its_site_Å": 0.86, "largest_move_of_a_host_atom_Å": 1.15, "the_cell's_moment_μB": 1, "moment_on_the_guest_μB": 0.07, "highest_filled_orbital": {"percent_on_the_guest": 8}, "lowest_empty_orbital": {"eV": 0.79, "percent_on_the_guest": 6}}, "-1": {"nearest_atoms_Å": {"Si": [2.8, 2.81, 3.09, 3.36, 3.43], "Ge": [2.9, 2.93]}, "guest_off_its_site_Å": 0.97, "largest_move_of_a_host_atom_Å": 1.44, "the_cell's_moment_μB": 0, "highest_filled_orbital": {"eV": 0.03, "percent_on_the_guest": 5}, "lowest_empty_orbital": {"eV": 1.33, "percent_on_the_guest": 13}}}}, "DD-RSH-CAM": {"moments_and_shares": "Hirshfeld's and Voronoi's, in our DFT code", "nearest_atoms_of_the_replaced_atom_Å": {"Si": [2.36, 2.36], "Ge": [2.39, 2.39]}, "by_charge": {"+1": {"nearest_atoms_Å": {"Ge": [2.72, 2.73], "Si": [2.91, 2.93, 3.31, 3.33, 3.37]}, "guest_off_its_site_Å": 1.0, "largest_move_of_a_host_atom_Å": 0.79, "the_cell's_moment_μB": 0, "highest_filled_orbital": {"eV": -0.42, "percent_on_the_guest": 12}, "lowest_empty_orbital": {"eV": 0.95, "percent_on_the_guest": 6}}, "0": {"nearest_atoms_Å": {"Ge": [2.74, 2.88], "Si": [2.83, 2.9, 3.24, 3.25]}, "guest_off_its_site_Å": 0.9, "largest_move_of_a_host_atom_Å": 1.17, "the_cell's_moment_μB": 1, "moment_on_the_guest_μB": 0.08, "highest_filled_orbital": {"eV": 0.12, "percent_on_the_guest": 7}, "lowest_empty_orbital": {"eV": 0.76, "percent_on_the_guest": 7}}, "-1": {"nearest_atoms_Å": {"Si": [2.8, 2.8, 3.07, 3.36, 3.43], "Ge": [2.91, 2.94]}, "guest_off_its_site_Å": 0.99, "largest_move_of_a_host_atom_Å": 1.46, "the_cell's_moment_μB": 0, "highest_filled_orbital": {"eV": 0.0, "percent_on_the_guest": 5}, "lowest_empty_orbital": {"eV": 1.27, "percent_on_the_guest": 13}}}}}, "structure": {"host": {"relaxed_in": "r²SCAN", "relaxed_by": "our DFT code", "cell": {"a": 3.886, "c": 5.493}, "sites": [["Ge", "1a", 0, 0, 0], ["Si", "1c", 0.5, 0.5, 0.5], ["Si", "2g", 0, 0.5, 0.2549]], "starting_structure": "an ordered model of a disordered alloy, made by putting other elements into a structure from the Materials Project or the Crystallography Open Database and relaxing it with the learned potential PET-OMat"}, "defect_in_r²SCAN": {"supercell_vectors_Å": [[-3.886, -7.771, -5.493], [3.886, -7.771, 5.493], [-7.771, 3.886, 5.493]], "the_16_nearest_atoms_from_the_guest_by_charge_Å": {"+1": [["Ge", 0.07, 2.61, -0.66], ["Ge", 0.05, -2.61, -0.73], ["Si", -1.84, 0.02, 2.26], ["Si", 1.93, 0.03, 2.21], ["Si", -1.95, -1.95, -1.84], ["Si", -1.93, 2.03, -1.82], ["Si", 2.05, -1.95, -1.85], ["Si", 2.05, 2.03, -1.85], ["Si", -1.85, 0.04, -3.13], ["Si", 1.95, 0.04, -3.16], ["Si", -3.83, 0.02, 1.01], ["Si", 3.95, 0.02, 1.02], ["Si", 0.04, -3.99, 1.11], ["Si", 0.01, 4.07, 1.1], ["Ge", -3.85, -1.92, -0.39], ["Ge", -3.86, 1.98, -0.37]], "0": [["Ge", -0.88, -1.77, -1.87], ["Si", 2.11, 0.44, 1.82], ["Ge", -0.75, 2.22, -1.62], ["Si", -2.62, 0.36, 1.12], ["Si", 3.21, 0.4, -0.24], ["Si", 1.22, -1.63, 2.55], ["Si", -0.74, -3.47, -0.21], ["Si", 1.17, -1.59, -3.07], ["Si", 1.18, 2.44, 2.53], ["Ge", 3.1, -1.58, -1.61], ["Si", 1.21, -3.51, 1.13], ["Si", -2.72, -1.55, 2.48], ["Si", 1.16, 2.34, -3.05], ["Ge", 3.11, 2.33, -1.65], ["Si", -0.78, 4.15, -0.25], ["Ge", -0.77, -1.57, 3.89]], "-1": [["Si", 2.01, 0.98, 1.66], ["Si", -2.05, 1.0, 1.62], ["Ge", -0.03, 2.64, -1.13], ["Ge", -0.02, -2.16, -1.99], ["Si", 0.0, -3.05, 0.3], ["Si", 1.99, -0.93, -2.58], ["Si", -2.04, -1.0, -2.6], ["Si", -1.99, -0.96, 2.95], ["Si", 1.99, -0.97, 2.95], ["Si", 1.95, -2.92, 1.62], ["Si", -1.95, -2.93, 1.63], ["Si", 3.91, 0.97, 0.32], ["Si", -3.95, 0.94, 0.26], ["Ge", 3.88, -0.97, -1.08], ["Ge", -3.92, -1.01, -1.12], ["Si", 1.89, 2.91, -2.55]]}}}, "notes": {"on all the methods": ["Charges from +3 to −1 were calculated, in a supercell of 48 atoms whose images lie 10.3 Å apart. There, at one mean-value k-point, away from Γ, VASP relaxed 95 defect structures with PBEsol, and then, with r²SCAN, the best at each charge that the defect held. A relaxation stops, often at its first step in the second functional, once it is predicted to gain under 4 meV more in the first or 8 meV in the second (16 after its first step), and that gain is counted. One that runs out of steps may have up to 50 meV left. The size correction (after Kumagai and Oba) uses a static permittivity of 12.4. Of the structures in PBEsol, 36 began from random distortions on the reported site, at charges of +1, 0 and −1. Where PBEsol left other forms near the best there, the lowest few were relaxed in r²SCAN too. Next, four in PBEsol began from the best structure of a nearby charge. Of the forms from PBEsol, the best with the guest on its site was also relaxed in r²SCAN, however high it lay, at −1. That stage lowered the first supercell's own state by 0.26 eV at −1. Since the first supercell's size can decide between close structures, ten more of them, at charges of +1, 0 and −1, were relaxed in r²SCAN in a larger one too. For the charge 0 such a structure lies 0.11 eV (12% of HSE06's gap) below the earlier choice there, and 0.09 eV above it in the first supercell. It takes that one's place in both cells. A structure that was replaced didn't go on to the hybrids, in which it could be the lower. Each of two sites of Si had its own search through the charges. The numbers here are for the site Si2, on which the defect costs least in r²SCAN, to within 0.05 eV, at a charge of 0. Its best at +3 was so far from stable in PBEsol that it was taken no further.", "The 4f electrons of Gd are held in the core, so any band edge, level or trapping that they would bring is left out.", "The levels on the other site are only for information, and are from r²SCAN's energies in the first supercell, counted from HSE06's valence-band top. On Si1 it costs 0.20 eV more in mid-gap, and has (+1/0) at 0.54 eV; (0/−1) at 0.68 eV.", "Only the nearest neighbours are listed, so longer bonds may be left out.", "An element's sites are numbered in the order in which the structure lists them.", "Every value leaves out spin–orbit coupling, which in r²SCAN narrows the host's gap by 0.04 eV (7%).", "The host was relaxed with its symmetry kept. On a coarser k-mesh that both codes took, VASP's gap with the supercell's PAW files differs from our DFT code's in HSE06 by +0.010 eV (+1.1%), and in DD-RSH-CAM by +0.031 eV (+3.5%).", "DD-RSH-CAM's share of exact exchange comes from the electronic permittivity in r²SCAN, and wasn't made self-consistent. Fitted to the screening in the random-phase approximation on r²SCAN's bands, its inverse range is 1.23 Å⁻¹.", "The search can still miss a lower structure. In 91 settled defects of a random sample, twelve further random starting structures at each charge that they held lowered the least energy at some Fermi level by over 0.1 eV in 11, in r²SCAN's first supercell. The median of those falls was 0.4 eV (17% of the gap), and the largest 1.9 eV. Counting unstable charges too, 27 of 424 states fell by over 0.1 eV. This record's values include no such further random structures.", "At a charge of −1, the search's last stage replaced its earlier state, for a gain of under 0.5 eV. That earlier state could still be the lower in a larger supercell or a hybrid.", "To scale any error here, 0.1 eV is 11% of this crystal's gap in HSE06. The tests and other runs of ours that the methods' notes cite mostly used earlier builds of the programs."], "on r²SCAN": ["Aligned by the mean electrostatic potential, HSE06's valence-band top lies 0.23 eV below r²SCAN's, and its conduction-band bottom 0.12 eV above r²SCAN's, whose gap is 0.57 eV with the supercell's settings. Unless it is said below, a deep level stays put while those edges move, so its depth changes by that edge's shift.", "With r²SCAN, VASP also relaxed the states that are stable or nearly so in a larger supercell, of 96 atoms whose images lie 13.5 Å apart, and corrected them likewise. That changed their energies by +0.43 eV at +1, +0.11 eV at 0 and +0.22 eV at −1. In that cell they and the perfect crystal were last relaxed with four k-points in place of one, which by itself changed their energies by up to 0.04 eV. The results include those changes, while the structures and the relaxation that follows a capture are the first cell's. Any other charge takes the change of the nearest one that was repeated, or of that one's earlier structure where the larger cell chose another. Counting from the valence-band top, and with the structures that the larger cell chose, the first cell alone gave (+1/−1) at 0.53 eV. A still larger cell might move (+1/0), (0/−1) and the formation energy by up to as much again, either way.", "At a charge of −1, it has 4 Si at 2.79 to 3.39 Å and 2 Ge at 2.87 to 2.94 Å, where Si had 2 Si at 2.36 Å and 2 Ge at 2.39 Å, and lies 1.0 Å off the site, and one Ge atom has moved 1.4 Å away from the defect's site. At a charge of 0, with one unpaired electron and 58% of the atoms' spin on one Si, one Gd and one Ge, it has 2 Ge at 2.72 to 2.85 Å and 4 Si at 2.82 to 3.26 Å, where Si had 2 Si at 2.36 Å and 2 Ge at 2.39 Å, and lies 0.9 Å off the site, and one Si atom has moved 1.2 Å away from the defect's site. At a charge of +1, it has 2 Ge at 2.70 Å and 2 Si at 2.92 Å, where Si had 2 Si at 2.36 Å and 2 Ge at 2.39 Å, and lies 1.0 Å off the site, and 2 Ge atoms have moved 0.7 to 0.8 Å away from the defect's site.", "At a charge of −1 the defect can capture a hole from the valence-band top, which frees 0.55 eV. The atoms then move, by 16.5 amu^½ Å in mass-weighted distance, and give 0.11 eV to phonons. By the forces that set off that motion, the phonons' mean energy is 28 meV. Any error in HSE06's gap passes into these energies. This isn't the light of a transition within Gd's own d or f shells, which wasn't calculated. In our tests of an earlier version of this method in GaN, emission peaks were 0.15 to 0.9 eV too low, or 4 to 26% of its gap. In r²SCAN a larger supercell with four k-points makes the relaxation energy 64% higher. Neither cell's value is known to be right. This capture's own is the first cell's, so it and the distance, Huang–Rhys factor, barrier and emission that go with it can't be trusted. The zero-phonon line doesn't depend on it.", "The supercell's shape and volume were held, and the strain around this Gd reaches its images, so the formation energies may be too high or too low.", "At a charge of +2, where it isn't stable, the last carriers may be the band's own, which only so small a cell holds near the defect.", "The formation energies count from the elements at 0 K, and not from a real growth, since a compound that limits that is held out so that predictions can be checked on it. So they don't tell how readily the defect forms, and may be below zero."], "on HSE06": ["Our DFT code then relaxed the perfect cell and four of the defect's structures in HSE06, on the same lattice. The perfect cell's atoms hardly moved. The valence-band top and the gap of 0.91 eV are HSE06's by our DFT code for the crystal's own cell, whose atoms were relaxed likewise, but on a k-mesh and with its symmetry kept. That narrowed the gap by 0.01 eV.", "At each structure's end our DFT code searched for a lower electronic state, with the net spin free. The atoms were held in that search, so it can miss a state that is lower only once they have moved. For the states that count it found none more than 0.03 eV lower.", "With r²SCAN, VASP also relaxed the states that are stable or nearly so in a larger supercell, of 96 atoms whose images lie 13.5 Å apart, and corrected them likewise. That changed their energies by +0.43 eV at +1, +0.11 eV at 0 and +0.22 eV at −1. In that cell they and the perfect crystal were last relaxed with four k-points in place of one, which by itself changed their energies by up to 0.04 eV. HSE06 wasn't run in that cell, and its energies at those charges are given the same changes. A still larger cell might move a level by up to as much again, either way. Any other charge takes the change of the nearest one that was repeated, or of that one's earlier structure where the larger cell chose another.", "As the Fermi level rises through the gap, the defect's charge goes from +1 to 0, then −1. (+1/0) lies 0.21 eV above the valence-band top and 0.70 eV below the conduction-band bottom. (0/−1) lies 0.44 eV above the valence-band top and 0.47 eV below the conduction-band bottom.", "Counting from the valence-band top, the study from r²SCAN's energies, in HSE06's gap of 0.92 eV on r²SCAN's structure, has (+1/0) at 0.29 eV; (0/−1) at 0.55 eV.", "At a charge of −1, it has 4 Si at 2.80 to 3.36 Å and 2 Ge at 2.90 to 2.93 Å, where Si had 2 Si at 2.36 Å and 2 Ge at 2.39 Å, and lies 1.0 Å off the site, and one Ge atom has moved 1.4 Å away from the defect's site. At a charge of 0, with one unpaired electron, it has 2 Ge at 2.71 to 2.85 Å and 4 Si at 2.83 to 3.27 Å, where Si had 2 Si at 2.36 Å and 2 Ge at 2.39 Å, and lies 0.9 Å off the site, and one Si atom has moved 1.1 Å away from the defect's site. At a charge of +1, it has 2 Ge at 2.71 Å and 2 Si at 2.89 Å, where Si had 2 Si at 2.36 Å and 2 Ge at 2.39 Å, and lies 1.0 Å off the site, and 2 Ge atoms have moved 0.7 to 0.8 Å away from the defect's site.", "The defect's own relaxation in HSE06 gained 0.01 eV at +2, 0.01 eV at +1, 0.01 eV at 0 and 0.01 eV at −1.", "At a charge of 0 the defect can capture an electron from the conduction-band bottom, which frees 0.47 eV. The atoms then move, by 16.4 amu^½ Å in mass-weighted distance, and give 0.39 eV to phonons. Any error in HSE06's gap passes into these energies. So this capture's relaxation may include a step from one well to another, which one pair of parabolas doesn't describe, and no phonon energy, Huang–Rhys factor, barrier or width is given. This isn't the light of a transition within Gd's own d or f shells, which wasn't calculated. This hybrid's light, as it's calculated here, wasn't checked against measurement. In r²SCAN a larger supercell with four k-points makes the relaxation energy 46% lower. If the defect's level is nearly degenerate, those four can hide a real Jahn–Teller distortion, and that cell's value may itself be too low. Neither cell's value is known to be right. This capture's own is the first cell's, so it and the distance, Huang–Rhys factor, barrier and emission that go with it can't be trusted. The zero-phonon line doesn't depend on it.", "The charge 0 is stable by only 0.12 eV, which is within this method's error, so it may not be stable at all."], "on DD-RSH-CAM": ["Our DFT code then relaxed the perfect cell and four of the defect's structures in DD-RSH-CAM, on the same lattice. The perfect cell's atoms hardly moved. The valence-band top and the gap of 0.86 eV are DD-RSH-CAM's by our DFT code for the crystal's own cell, whose atoms were relaxed likewise, but on a k-mesh and with its symmetry kept. That narrowed the gap by 0.03 eV. DD-RSH-CAM's share of exact exchange falls from 100% at short range to 8% at long range, which is the inverse of the crystal's electronic permittivity, and is half way between at 0.4 Å.", "At each structure's end our DFT code searched for a lower electronic state, with the net spin free. The atoms were held in that search, so it can miss a state that is lower only once they have moved. For the states that count it found none more than 0.03 eV lower.", "With r²SCAN, VASP also relaxed the states that are stable or nearly so in a larger supercell, of 96 atoms whose images lie 13.5 Å apart, and corrected them likewise. That changed their energies by +0.43 eV at +1, +0.11 eV at 0 and +0.22 eV at −1. In that cell they and the perfect crystal were last relaxed with four k-points in place of one, which by itself changed their energies by up to 0.04 eV. DD-RSH-CAM wasn't run in that cell, and its energies at those charges are given the same changes. A still larger cell might move a level by up to as much again, either way. Any other charge takes the change of the nearest one that was repeated, or of that one's earlier structure where the larger cell chose another.", "As the Fermi level rises through the gap, the defect's charge goes from +1 to 0, then −1. (+1/0) lies 0.21 eV above the valence-band top and 0.66 eV below the conduction-band bottom. (0/−1) lies 0.40 eV above the valence-band top and 0.46 eV below the conduction-band bottom.", "Counting from the valence-band top, the study from r²SCAN's energies, in HSE06's gap of 0.9 eV, has (+1/0) at 0.29 eV; (0/−1) at 0.55 eV. That puts (+1/0) 0.64 eV and (0/−1) 0.37 eV below HSE06's conduction-band bottom.", "At a charge of −1, it has 4 Si at 2.80 to 3.36 Å and 2 Ge at 2.91 to 2.94 Å, where Si had 2 Si at 2.36 Å and 2 Ge at 2.39 Å, and lies 1.0 Å off the site, and one Ge atom has moved 1.5 Å away from the defect's site. At a charge of 0, with one unpaired electron and 34% of the atoms' spin on one Si and one Ge, it has 2 Ge at 2.74 to 2.88 Å and 4 Si at 2.83 to 3.25 Å, where Si had 2 Si at 2.36 Å and 2 Ge at 2.39 Å, and lies 0.9 Å off the site, and one Si atom has moved 1.2 Å away from the defect's site. At a charge of +1, it has 2 Ge at 2.72 Å and 3 Si at 2.91 to 3.31 Å, where Si had 2 Si at 2.36 Å and 2 Ge at 2.39 Å, and lies 1.0 Å off the site, and 2 Ge atoms have moved 0.7 to 0.8 Å away from the defect's site.", "The defect's own relaxation in DD-RSH-CAM gained 0.01 eV at +2, 0.02 eV at +1, 0.02 eV at 0 and 0.02 eV at −1.", "At a charge of 0 the defect can capture an electron from the conduction-band bottom, which frees 0.46 eV. The atoms then move, by 16.6 amu^½ Å in mass-weighted distance, and give 0.41 eV to phonons. Any error in DD-RSH-CAM's gap passes into these energies. So this capture's relaxation probably includes a step from one well to another, which one pair of parabolas doesn't describe, and no phonon energy, Huang–Rhys factor, barrier or width is given. This isn't the light of a transition within Gd's own d or f shells, which wasn't calculated. This hybrid's light, as it's calculated here, wasn't checked against measurement. In r²SCAN a larger supercell with four k-points makes the relaxation energy 46% lower. If the defect's level is nearly degenerate, those four can hide a real Jahn–Teller distortion, and that cell's value may itself be too low. Neither cell's value is known to be right. This capture's own is the first cell's, so it and the distance, Huang–Rhys factor, barrier and emission that go with it can't be trusted. The zero-phonon line doesn't depend on it.", "The charge 0 is stable by only 0.10 eV, which is within this method's error, so it may not be stable at all."]}, "run_times": ["HSE06 single point, with a search for lower states, in our DFT code, 2 runs (48 atoms): 110 to 228 s each on 8 vCPUs (AMD EPYC, Intel Xeon).", "HSE06 relaxation, with a search for lower states, in our DFT code, 5 runs (48 atoms): 68 to 668 s each on 8 vCPUs (AMD EPYC, Intel Xeon).", "HSE06 band edges of the host in our DFT code, 2 runs (4 atoms): 8 to 23 s each on 16 vCPUs (AMD EPYC, Intel Xeon).", "HSE06 relaxation of the host's own cell in our DFT code (4 atoms): 11 s on 8 vCPUs (Intel Xeon).", "DD-RSH-CAM single point, with a search for lower states, in our DFT code, 2 runs (48 atoms): 133 to 160 s each on 8 vCPUs (AMD EPYC, Intel Xeon).", "DD-RSH-CAM relaxation, with a search for lower states, in our DFT code, 5 runs (48 atoms): 107 to 703 s each on 8 vCPUs (AMD EPYC, Intel Xeon).", "DD-RSH-CAM band edges of the host in our DFT code, 2 runs (4 atoms): 10 to 13 s each on 16 vCPUs (AMD EPYC).", "DD-RSH-CAM relaxation of the host's own cell in our DFT code (4 atoms): 11 s on 8 vCPUs (AMD EPYC).", "HSE06 single point of a reference in our DFT code, 2 runs (2 atoms): 9 to 19 s each on 8 vCPUs (AMD EPYC).", "r²SCAN single point, with a search for lower states, in our DFT code, 4 runs (48 atoms): 33 to 72 s each on 8 vCPUs (AMD EPYC, Intel Xeon).", "r²SCAN single point of a reference in our DFT code, 2 runs (2 atoms): 3 to 4 s each on 8 vCPUs (AMD EPYC).", "G₀W₀ of the host in our DFT code (4 atoms): 12 s on 16 vCPUs (Intel Xeon).", "G₀W₀ of a doped supercell in our DFT code, 2 runs (48 atoms): 37 to 38 s each on 16 vCPUs (AMD EPYC)."]}